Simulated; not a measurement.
{"formula": "V5RhPt4", "space_group": "P4/mmm", "property": "relaxed structure and formation energy", "method": {"name": "r²SCAN", "program": "dft", "known_error": "On magnetic metals in our tests, it missed measured formation enthalpies by 0.08 eV per atom and volumes by 2% on average. Its competing phases and elements may have used any of our builds. Put on one zero, their energies agreed within 0.13 meV per atom in nine of ten, but about one magnetic run in fifty ended in another state."}, "notes": ["A learned potential took the relaxation's first steps, and DFT finished it. No distortion of lower symmetry was looked for, except any that an order of spins or orbitals brings, so the crystal may be unstable against one.", "The values with spin–orbit coupling rest on a further run, with no atom moved and the spins started along c. All the others leave it out.", "The hull is built from a list of measured and predicted phases of these elements, in the same method. Most of those were relaxed by a learned potential and then loosely by DFT, which in a few left the potential's cell as it was.", "In our tests the cohesive energies of 22 transition metals missed by 0.4 eV per atom on average, and a compound carries its elements' errors in proportion.", "The states at the Fermi level are averaged over about 0.1 eV.", "A label such as V1 counts that element's sites, in the structure's order.", "The formation energy is relative to bcc V, fcc Rh and fcc Pt.", "Our list of phases has no other structure of this formula, so none was compared.", "r²SCAN can give a metal moments that are too large, or that the real one lacks, and can choose the wrong order."], "values": {"formation_energy_eV_per_atom": -0.59, "energy_above_hull_meV_per_atom": 42, "cohesive_energy_eV_per_atom": 5.74, "band_gap_eV": 0.0, "states_at_fermi_level_per_eV_per_atom": 0.63, "unenhanced_sommerfeld_coefficient_mJ_per_K2_per_mol_of_atoms": 1.48, "density_g_per_cm3": 13.43, "volume_Å3_per_atom": 14.07, "magnetic_order": "antiferromagnetic", "kind_of_order_is_decided_in_this_method": true, "net_moment_μB_per_formula_unit": 0.0, "formation_energy_with_spin_orbit_eV_per_atom": -0.586, "band_gap_with_spin_orbit_eV": 0.0, "states_at_fermi_level_with_spin_orbit_per_eV_per_atom": 0.63, "dimensions_of_bonding": 3, "is_polar": false, "nearest_neighbours_Å": {"V–Rh": 2.64, "Pt–Pt": 2.71, "V–V": 2.71}, "neighbours": {"V1": "4 V at 2.71 Å and 8 Pt at 2.73 Å [cuboctahedron]", "V2": "4 V at 2.71 Å and 8 Pt at 2.72 Å [cuboctahedron]", "V3": "4 Rh at 2.64 Å, 4 V at 2.71 Å and 4 Pt at 2.74 Å [cuboctahedron]", "Rh": "8 V at 2.64 Å and 4 Rh at 2.71 Å [cuboctahedron]", "Pt1": "4 Pt at 2.71 Å and 8 V (4 at 2.72 and 4 at 2.73 Å) [cuboctahedron]", "Pt2": "4 Pt at 2.71 Å and 8 V (4 at 2.72 and 4 at 2.74 Å) [cuboctahedron]"}, "shortest_distances_of_other_pairs_Å": {"Rh–Pt": 3.78}, "lowest_mixture_of_other_formulas": [{"formula": "VPt", "space_group": "Pmma", "share_of_atoms": 0.8, "formation_energy_eV_per_atom": -0.678, "structure_is_from": "the Materials Project"}, {"formula": "VRh", "space_group": "Cmmm", "share_of_atoms": 0.2, "formation_energy_eV_per_atom": -0.442, "structure_is_from": "the Materials Project"}], "energy_above_that_mixture_meV_per_atom": 42}, "structure": {"cell": {"a": 2.71, "c": 19.15}, "sites": [["V", "1a", 0, 0, 0], ["V", "2g", 0, 0, 0.2023], ["V", "2g", 0, 0, 0.4051], ["Rh", "1d", 0.5, 0.5, 0.5], ["Pt", "2h", 0.5, 0.5, 0.1013], ["Pt", "2h", 0.5, 0.5, 0.3028]], "relaxed_in": "r²SCAN", "before_relaxation": {"source": "a calculated one from the Alexandria database", "space_group": "P4/mmm", "cell": {"a": 2.71, "c": 19.322}, "sites": [["V", "1a", 0, 0, 0], ["V", "2g", 0, 0, 0.2022], ["V", "2g", 0, 0, 0.4045], ["Rh", "1d", 0.5, 0.5, 0.5], ["Pt", "2h", 0.5, 0.5, 0.101], ["Pt", "2h", 0.5, 0.5, 0.302]]}}, "run_times": {"relaxation_and_ground_state": ["The learned potential PET-OMat, first guess at the structure, which DFT may not use (10 atoms): 10 s on 4 vCPUs (Intel Xeon).", "r²SCAN single point, 15 runs (10 atoms): from 10 s (324 k-points, light settings) to 44 s (324 k-points, spin-polarised, light settings) on 4 vCPUs (AMD EPYC), summing to 6.3 min.", "r²SCAN single point, 22 runs (20 atoms, spin-polarised): from 12 s to 44 s (both of those: 162 k-points, light settings) on 16 vCPUs (AMD EPYC), summing to 8.7 min.", "r²SCAN relaxation, 8 runs: from 11 s (10 atoms, 676 k-points, 4 steps) to 48 s (20 atoms, 168 k-points, spin-polarised, 7 steps) on 16 vCPUs (AMD EPYC), summing to 3.5 min.", "r²SCAN single point with band energies (20 atoms, 324 k-points, bands at 111 k-points, spin-polarised): 47 s on 16 vCPUs (AMD EPYC).", "r²SCAN single point with density of states (20 atoms, 98 k-points, 784-point k-mesh for the density of states, spin-polarised): 30 s on 16 vCPUs (AMD EPYC).", "r²SCAN+SOC single point with density of states (20 atoms, 98 k-points, 784-point k-mesh for the density of states): 1.9 min on 16 vCPUs (AMD EPYC).", "Together these used 4.5 vCPU-hours."]}}